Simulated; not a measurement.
{"formula": "Ba3EuRu2O9", "space_group": "P6_3/mmc", "property": "lattice thermal conductivity", "of": {"temperature_K": 300}, "method": {"name": "the phonons' Boltzmann equation with three-phonon, four-phonon and isotope scattering but none by electrons or spins, and wave-like tunnelling between branches, on forces from r²SCAN", "program": "The DFT code, phono3py 4.13 and FourPhonon 1.3, with our own scripts for the force constants", "known_error": "In our test on six metals, against the lattice's part in published calculations that have the electrons' scattering, three came within 15% and three were about 2 to 4 times too high, and four carbides and nitrides that we checked for their high values were 4 to 9 times too high."}, "notes": ["The crystal is taken as perfectly ordered, and any mixing of its elements on one kind of site, as in a solid solution, would usually lower the conductivity, and greatly if their masses differ widely.", "The conductivity is a mean over directions, for the perfect lattice as it is at 0 K, whether or not that survives to this temperature.", "The force constants were fitted to the forces in 44 randomly displaced supercells, without the long-range forces of Born charges, which need a gap.", "In r²SCAN the crystal has no gap, or one of under 0.1 eV. Heat that electrons carry, which is most of a good metal's, is left out, and so is their scattering of phonons. In our test, InAs, InSb and black phosphorus, whose calculated gaps are under 0.1 eV, came within 13% of their measured conductivities. Cu, TiC and θ-TaN came within 15% of the lattice's part in published calculations that have that scattering, but W was 4 times as high. Al was about 2 to 3.5 times as high as published even without it. TiN, HfN, TaC and NbC, which were checked for their high values, were 4 to 9 times as high as published lattice parts.", "The strongest bonds set the cubic forces' share, which says little of a loosely held atom.", "The carriers' medians are weighted by the heat that each mode carries, and that of the free path needn't be the product of the other two. These medians follow whichever modes still carry the heat, so more scattering can raise them.", "Branches are counted from the lowest at each wavevector.", "The phonons' mesh has 147 wavevectors, and a listed mode's share of the heat is that of all its equivalent wavevectors together. The modes nearest Γ also stand for the longer waves that the mesh misses, so their shares, and those of the lowest frequencies, depend on the mesh. The four-phonon rates are sampled at random, so the lifetime and share of a mode that is scattered mostly that way can be far off.", "Tunnelling between branches is in the conductivity, and is left out of the shares of the heat and of the medians.", "An element's sites are numbered in the order in which the structure lists them.", "The heat capacity and the diffusivity too are the vibrations' alone.", "The supercells' electrons are smeared by 0.2 eV, which weakens any anomaly that comes from the Fermi surface.", "Wavevectors q are in the reciprocal axes of the conventional cell.", "The remaining notes are on the crystal's structure and ground state.", "r²SCAN puts Eu's filled 4f levels too high, which narrows the gap of a compound of divalent Eu or closes it, and its volume can be 5% too small. It also binds trivalent Eu too weakly, by about 0.6 eV for each Eu atom beyond its usual error, in our test against measurement.", "Without a U, r²SCAN can turn an insulating oxide or halide with moments into a metal.", "r²SCAN can give a metal moments that are too large, or that the real one lacks, and can choose the wrong order."], "caution": "Some of these results are doubtful; see the notes after them.", "values": {"conductivity_W_per_m_K": 1.1, "conductivity_by_axis_W_per_m_K": {"a": 1.2, "b": 1.2, "c": 1.1}, "isotopically_pure_conductivity_W_per_m_K": 1.2, "conductivity_in_100_nm_grains_W_per_m_K": 1.1, "conductivity_by_axis_within_one_100_nm_grain_W_per_m_K": {"a": 1.1, "b": 1.1, "c": 1.1}, "frequency_below_which_heat_is_carried_in_100_nm_grains_cm-1": {"50%": 67, "90%": 246}, "percent_of_heat_by_the_lowest_three_branches_in_100_nm_grains": 29, "lattice_thermal_diffusivity_mm2_per_s": 0.5, "isochoric_heat_capacity_MJ_per_m3_K": 2.31, "heat_carriers": {"median_free_path_nm": 2.7, "median_speed_km_per_s": 2.0, "median_lifetime_ps": 1.8, "percent_of_heat_capacity_that_carries_half_the_heat": 2.8}, "frequency_below_which_heat_is_carried_cm-1": {"50%": 65, "90%": 210}, "percent_of_heat_by_frequency_cm-1": {"0 to 50": 36, "50 to 100": 32, "100 to 150": 15, "150 to 200": 6, "200 to 250": 2, "250 to 300": 3, "300 to 350": 2, "over 350": 4}, "percent_of_heat_by_branch": {"1": 9, "2": 13, "3": 10, "4": 7, "5": 3, "6": 6, "7 to 90": 52}, "modes_that_carry_the_most_heat": [{"branch": 2, "at": "q = (1/7, 0, 0)", "equivalent_wavevectors": 6, "frequency_cm-1": 27, "speed_km_per_s": 2.6, "lifetime_ps": 11, "percent_of_heat": 7.1}, {"branch": 4, "at": "q = (1/7, 0, 0)", "equivalent_wavevectors": 6, "frequency_cm-1": 46, "speed_km_per_s": 4.2, "lifetime_ps": 2.9, "percent_of_heat": 4.8}, {"branch": 6, "at": "q = (1/7, 0, 1/3)", "equivalent_wavevectors": 12, "frequency_cm-1": 53, "speed_km_per_s": 3.6, "lifetime_ps": 2.2, "percent_of_heat": 4.6}, {"branch": 1, "at": "q = (1/7, 0, 1/3)", "equivalent_wavevectors": 12, "frequency_cm-1": 28, "speed_km_per_s": 2.0, "lifetime_ps": 6.4, "percent_of_heat": 4.1}, {"branch": 3, "at": "q = (0, 0, 1/3)", "equivalent_wavevectors": 2, "frequency_cm-1": 28, "speed_km_per_s": 3.0, "lifetime_ps": 12, "percent_of_heat": 3.0}, {"branch": 2, "at": "q = (1/7, 0, 1/3)", "equivalent_wavevectors": 12, "frequency_cm-1": 32, "speed_km_per_s": 2.7, "lifetime_ps": 2.5, "percent_of_heat": 2.9}, {"branch": 1, "at": "q = (1/7, 0, 0)", "equivalent_wavevectors": 6, "frequency_cm-1": 25, "speed_km_per_s": 2.9, "lifetime_ps": 3.0, "percent_of_heat": 2.5}, {"branch": 3, "at": "q = (1/7, 1/7, 1/3)", "equivalent_wavevectors": 12, "frequency_cm-1": 48, "speed_km_per_s": 2.3, "lifetime_ps": 3.5, "percent_of_heat": 2.3}], "heat_capacity_weighted_anharmonic_linewidth_percent_of_frequency": 4.2, "cubic_forces_at_classical_thermal_displacements_percent_of_harmonic": 18, "four_phonon_percent_of_heat_carrying_phonons_scattering": 17, "tunnelling_percent_of_conductivity": 33}, "structure": {"cell": {"a": 5.938, "c": 14.748}, "sites": [["Ba", "2b", 0, 0, 0.25], ["Ba", "4f", "1/3", "2/3", 0.1025], ["Eu", "2a", 0, 0, 0], ["Ru", "4f", "1/3", "2/3", 0.6619], ["O", "6h", 0.5125, 0.025, 0.25], ["O", "12k", 0.1774, 0.3548, 0.5918]], "relaxed_in": "r²SCAN", "starting_structure": "a calculated one from the Materials Project"}, "ground_state": {"method": "r²SCAN", "program": "dft", "energy_above_hull_meV_per_atom": 0, "magnetic_order": "ferrimagnetic", "kind_of_order_is_decided_in_this_method": false}, "notes_on_the_results": {"notes": ["The forces are those of the ferrimagnetic state that was calculated, at 0 K. Its spins then have less symmetry than the crystal, so the fit averages the force constants over their domains, and misses the harmonic forces by 5.4%. Heat that the spins carry is left out, and so is their scattering of phonons. That scattering would lower the lattice's part, above all where the spins are disordered.", "The conductivity would be 20% higher without four-phonon scattering, and 2% lower in the relaxation-time approximation.", "Our own correction for the longest sound waves, which phono3py's mesh samples poorly, gives 8% of the conductivity.", "The grains' walls are taken to scatter every phonon. The conductivity in grains includes 0.37 W/(m K) of tunnelling, which was calculated again with the walls' scattering added to the modes' widths. The values by axis within one grain include tunnelling.", "Tunnelling isn't calculated again for the mean values without four-phonon scattering and with one isotope of each element, but is held at 0.37 W/(m K).", "By the fitted force constants, the lowest optical mode at Γ is 10 cm⁻¹, moving the atoms mostly perpendicular to c, with 100% of its kinetic energy on O (72% on O2 and 28% on O1); and the lowest mode of the waves that double the cell, at A, is 28 cm⁻¹, moving the atoms mostly perpendicular to c, with 37% of its kinetic energy on Ba (27% on Ba2), 25% on O (20% on O2), 20% on Ru and 19% on Eu. Under 40 cm⁻¹ the fit can be off by tens of cm⁻¹, and can hide a weak instability. A mode can be low because its atoms are heavy, so these shares needn't show which atom is held most loosely. But a separate calculation by frozen waves gave 37i cm⁻¹ for the lowest optical mode at Γ. So at least one of the two calculations is off there, and the conductivity may be too.", "At 300 K its phonons are strongly damped. Heat then also shifts their frequencies, which is left out, and can change the value by a third or more.", "The fitted force constants give no imaginary phonon.", "Its harmonic spectrum, by frozen waves, has a mode of 37i cm⁻¹ at Γ, so the crystal may distort at 0 K, and all of this is for the undistorted structure. r²SCAN can invent an imaginary mode in a magnetic metal: in our test it gave a stable ferromagnet (hcp Co) a large one, in two programs. In those waves only one wavevector has an imaginary mode, as in that test, so it may well be invented, and the same error may be in the other modes.", "The remaining notes are on the crystal's structure and ground state.", "Its Eu has a moment of about 6 μB, which marks it as trivalent, or nearly so. The real trivalent ion has no moment in its ground state, since its orbital moment, which is left out here, cancels its spin. r²SCAN also puts its one empty majority-spin 4f level at or just above the Fermi level, which closes any real gap or makes it far too narrow.", "The magnetic order is undecided, since the lowest states are too close to rank with confidence.", "The Ru ions lie on a symmetry axis and, by a rough count from the net moment, may have their d level partly filled, and no run started from a Jahn–Teller distortion that alternates from ion to ion. So r²SCAN could have missed a gap that needs such a distortion, or an order of the orbitals or charges.", "In its magnetic order, a distortion shifts atoms by up to 0.06 Å, which is averaged out in the structure that is given.", "The ground state leaves out spin–orbit coupling, which is strong on Ru, and can change or remove the moments, and with them the order and any gap."]}, "run_times": {"this_property": ["Drawing of randomly displaced supercells: 2 s on 4 vCPUs (AMD EPYC).", "r²SCAN single point, 47 runs (spin-polarised): from 1.8 min (90 atoms, 20 k-points) to 19 min (150 atoms, 36 k-points) on 16 vCPUs, summing to 5.1 h.", "r²SCAN single point (150 atoms, 20 k-points, spin-polarised): 12 min on 32 vCPUs (AMD EPYC).", "phono3py and FourPhonon, phonon Boltzmann transport with three-phonon scattering and randomly sampled four-phonon processes, after a fit of force constants to given forces (30 atoms, 147 three-phonon q-points): 3.1 min on 16 vCPUs (AMD EPYC).", "Together these used 88 vCPU-hours."]}}